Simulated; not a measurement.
{"series": "H at the O vacancy of amorphous Al₂O₃ in a stack of Al₂O₃ on As-terminated In₀.₅Ga₀.₅As(001), by its depth at interface 1, the upper As-terminated (001) face of In₀.₅Ga₀.₅As under Al₂O₃", "what_changes": "its depth, and with it the local bonds and strain, which differ from site to site", "about": "These values are gathered from the members' own records, and the series may have further members that aren't given here. A pair of members is compared in the methods that have both. The methods disagree on it if two put it in opposite orders, each by more than any stated margin, and it's otherwise too close to tell if one is within that margin. Signs are counted likewise. A percentage is null where the mean size is within the margin. Agreement between methods doesn't show that they're right.", "quantities": [{"quantity": "the binding energy against the free atoms or radicals, in eV, with the Fermi level at mid-gap in In₀.₅Ga₀.₅As", "methods_and_checks": ["Plane-wave PAW DFT, with waves that fade out about a cutoff of 510 eV and end at 561, the one k-point (¼, ¼, ¼) and 0.01 eV of Gaussian smearing. The meta-GGA r²SCAN and the screened hybrid HSE06 each relaxed all the atoms, at a fixed lattice. The learned potential PET-MAD proposed the forms. Each defect is in its lowest held charge, and a group such as OH is whole unless a note says otherwise. A layer's band edges are calculated apart, in the same functional on a k-mesh, and lined up by the potential at its inner atoms. They are the bulk material's, and lack a thin layer's confinement, though a monolayer's are those of the lone sheet. A crystal's have r²SCAN's shift from spin–orbit coupling, which nothing else has, and a glass's lie in the tails of its bands. Against 10 measured activation energies of H₂'s reaction with dangling bonds and of the H's loss, with zero-point terms, HSE06 was 0.35 eV off on average (16% of their size). That missed our marks, but beat predicting no change between like cases. The others' mean misses were: HISS 0.36 eV (17%), r²SCAN 0.39 eV (18%). At the Si and Ge of a channel, its barriers counted from H₂ in the gas were on average 0.33 eV too low (21%), and its energies to free an H atom 0.48 eV too high (18%). Some of the measured barriers count from H₂ dissolved in the oxide, which could move that first error by 0.1 eV (6%) either way. Those are all in Si, SiGe, SiC or SiO₂, and no other material's, passivant's or step's energy was checked. r²SCAN's anharmonic X–H stretches were on average 2.6% from 12 measured ones, some of them on free surfaces. That failed our check, as it did no better between like cases than predicting no change. Against 10 measured levels of dangling bonds at Si and SiC under SiO₂, HSE06 was 0.58 eV off on average (28% of the gap). That failed our check, as it did no better between like cases than predicting no change. On Si its +1/0 levels were on average 0.31 eV too low (28%), and its 0/−1 levels 0.13 eV too high (12%). On SiC those of a C adatom over a second-layer C, which may not be the measured centre, were 2.01 eV too high (62%). Against 46 measured levels of main-group defects in bulk crystals, placed in the middle of such stacks' channels, HSE06 gave a value for 43, and was 0.13 eV off on average (7% of the gap). That missed our marks, but beat predicting no change between like cases. Against 24 measured levels of transition metals placed likewise, HSE06 was 0.18 eV off on average (13% of the gap). That passed our check. Against 9 measured levels in insulators, which are less surely assigned, HSE06 gave a value for 7, and was 0.54 eV off on average (8% of the insulator's calculated gap), mostly too low. That missed our marks, but beat predicting no change between like cases. Against 36 measured valence offsets at insulators, HSE06 was 0.73 eV off on average (36% of their size), mostly too low. That missed our marks, but beat predicting no change between like cases. HSE06's isotropic hyperfine couplings were a median of 22% from 9 measured ones. That missed our marks, but beat predicting no change between like cases. For Al₂O₃ on As-terminated In₀.₅Ga₀.₅As(001), the HSE06 barrier for holes from In₀.₅Ga₀.₅As into amorphous Al₂O₃, as a mean over its interfaces, is 1.17 eV (44%) over one laboratory's measurement. For Al₂O₃ on As-terminated In₀.₅Ga₀.₅As(001), the HSE06 barrier for electrons from the valence edge of In₀.₅Ga₀.₅As into amorphous Al₂O₃, as a mean over its interfaces, is 1.76 eV (52%) under the median of 2 laboratories' measurements. On Al₂O₃ on As-terminated In₀.₅Ga₀.₅As(001): Its faces' As was allowed to bond to the film's metal but not to O, which sets a large dipole. Seven As atoms there are threefold. In HSE06 the film's bands, and probably its defects' levels with them, lie 1.7 eV lower against the channel than on a cation-terminated (001) face, and the barrier for electrons is 1.1 eV in place of 2.8. Measured barriers are nearer the latter."], "members": [{"member": "at a depth of 1.0 Å (O246, which was bonded to three Al)", "note": "At mid-gap HSE06 has the charge 0 when bare, and +1 with the passivant. In HSE06's charge +1 the passivant has left the vacancy's neighbours, and bonds only to O191. The stack's own As103 lies within 1.2 Å of the vacant site, so that charge's energies and levels aren't those of an open vacancy. Bare: In HSE06 these atoms have left their sites in the clean stack, by up to 2.2 Å: in charge 0, As103. The energies and levels of such a charge include that rearrangement. With the passivant: In HSE06 these atoms have left their sites in the clean stack, by up to 2.1 Å: in charge +1, As103. The energies and levels of such a charge include that rearrangement. With the passivant: In HSE06's charge +1 the vacancy isn't open. As in the bare defect, As103 has moved to 1.1 Å from the vacant site and bonded to two of its Al. Charge 0 and −1 lack that, and have the H in the vacancy, so their levels with +1 join two forms."}, {"member": "at a depth of 1.8 Å (O214, which was bonded to four Al)", "note": "At mid-gap HSE06 has the charge 0 when bare, and +1 with the passivant. ", "HSE06": 2.76, "HISS": 2.84, "r²SCAN": 2.78}, {"member": "at a depth of 2.8 Å (O132, which was bonded to three Al)", "note": "At mid-gap HSE06 has the charge 0 when bare, and +1 with the passivant. With the passivant: In HSE06 these atoms have left their sites in the clean stack, by up to 2.8 Å: in charge −1, H248. The energies and levels of such a charge include that rearrangement.", "HSE06": 2.5, "HISS": 2.59, "r²SCAN": 2.68}, {"member": "at a depth of 5.2 Å (O140, which was bonded to three Al)", "note": "At mid-gap HSE06 has the charge +2 when bare, and +1 with the passivant. In HSE06's charge +3 the passivant has left the vacancy's neighbours, and bonds only to O224. The vacancy has itself moved or spread, so that charge's energies and levels include a rearrangement, which the bare defect's may lack. With the passivant: In HSE06 these atoms have left their sites in the clean stack, by up to 2.1 Å: in charge +3, O224. The energies and levels of such a charge include that rearrangement. With the passivant: In charge +3 the atoms ended in different forms in HSE06 and r²SCAN, so part of their difference is one of structure. With the passivant: In HSE06's charge +3 the stack has rebonded well beyond the defect, and an atom over 5 Å away has moved by over 1 Å. Its energy and levels include that rearrangement.", "HSE06": 2.85, "HISS": 2.95, "r²SCAN": 3.04}]}, {"quantity": "the energy that passivation takes up, in eV, with atoms exchanged with their elements and the Fermi level at mid-gap in In₀.₅Ga₀.₅As", "methods_and_checks": ["Plane-wave PAW DFT, with waves that fade out about a cutoff of 510 eV and end at 561, the one k-point (¼, ¼, ¼) and 0.01 eV of Gaussian smearing. The meta-GGA r²SCAN and the screened hybrid HSE06 each relaxed all the atoms, at a fixed lattice. The learned potential PET-MAD proposed the forms. Each defect is in its lowest held charge, and a group such as OH is whole unless a note says otherwise. A layer's band edges are calculated apart, in the same functional on a k-mesh, and lined up by the potential at its inner atoms. They are the bulk material's, and lack a thin layer's confinement, though a monolayer's are those of the lone sheet. A crystal's have r²SCAN's shift from spin–orbit coupling, which nothing else has, and a glass's lie in the tails of its bands. Against 10 measured activation energies of H₂'s reaction with dangling bonds and of the H's loss, with zero-point terms, HSE06 was 0.35 eV off on average (16% of their size). That missed our marks, but beat predicting no change between like cases. The others' mean misses were: HISS 0.36 eV (17%), r²SCAN 0.39 eV (18%). At the Si and Ge of a channel, its barriers counted from H₂ in the gas were on average 0.33 eV too low (21%), and its energies to free an H atom 0.48 eV too high (18%). Some of the measured barriers count from H₂ dissolved in the oxide, which could move that first error by 0.1 eV (6%) either way. Those are all in Si, SiGe, SiC or SiO₂, and no other material's, passivant's or step's energy was checked. r²SCAN's anharmonic X–H stretches were on average 2.6% from 12 measured ones, some of them on free surfaces. That failed our check, as it did no better between like cases than predicting no change. Against 10 measured levels of dangling bonds at Si and SiC under SiO₂, HSE06 was 0.58 eV off on average (28% of the gap). That failed our check, as it did no better between like cases than predicting no change. On Si its +1/0 levels were on average 0.31 eV too low (28%), and its 0/−1 levels 0.13 eV too high (12%). On SiC those of a C adatom over a second-layer C, which may not be the measured centre, were 2.01 eV too high (62%). Against 46 measured levels of main-group defects in bulk crystals, placed in the middle of such stacks' channels, HSE06 gave a value for 43, and was 0.13 eV off on average (7% of the gap). That missed our marks, but beat predicting no change between like cases. Against 24 measured levels of transition metals placed likewise, HSE06 was 0.18 eV off on average (13% of the gap). That passed our check. Against 9 measured levels in insulators, which are less surely assigned, HSE06 gave a value for 7, and was 0.54 eV off on average (8% of the insulator's calculated gap), mostly too low. That missed our marks, but beat predicting no change between like cases. Against 36 measured valence offsets at insulators, HSE06 was 0.73 eV off on average (36% of their size), mostly too low. That missed our marks, but beat predicting no change between like cases. HSE06's isotropic hyperfine couplings were a median of 22% from 9 measured ones. That missed our marks, but beat predicting no change between like cases. For Al₂O₃ on As-terminated In₀.₅Ga₀.₅As(001), the HSE06 barrier for holes from In₀.₅Ga₀.₅As into amorphous Al₂O₃, as a mean over its interfaces, is 1.17 eV (44%) over one laboratory's measurement. For Al₂O₃ on As-terminated In₀.₅Ga₀.₅As(001), the HSE06 barrier for electrons from the valence edge of In₀.₅Ga₀.₅As into amorphous Al₂O₃, as a mean over its interfaces, is 1.76 eV (52%) under the median of 2 laboratories' measurements. On Al₂O₃ on As-terminated In₀.₅Ga₀.₅As(001): Its faces' As was allowed to bond to the film's metal but not to O, which sets a large dipole. Seven As atoms there are threefold. In HSE06 the film's bands, and probably its defects' levels with them, lie 1.7 eV lower against the channel than on a cation-terminated (001) face, and the barrier for electrons is 1.1 eV in place of 2.8. Measured barriers are nearer the latter."], "members": [{"member": "at a depth of 1.0 Å (O246, which was bonded to three Al)", "note": "At mid-gap HSE06 has the charge 0 when bare, and +1 with the passivant. In HSE06's charge +1 the passivant has left the vacancy's neighbours, and bonds only to O191. The stack's own As103 lies within 1.2 Å of the vacant site, so that charge's energies and levels aren't those of an open vacancy. Bare: In HSE06 these atoms have left their sites in the clean stack, by up to 2.2 Å: in charge 0, As103. The energies and levels of such a charge include that rearrangement. With the passivant: In HSE06 these atoms have left their sites in the clean stack, by up to 2.1 Å: in charge +1, As103. The energies and levels of such a charge include that rearrangement. With the passivant: In HSE06's charge +1 the vacancy isn't open. As in the bare defect, As103 has moved to 1.1 Å from the vacant site and bonded to two of its Al. Charge 0 and −1 lack that, and have the H in the vacancy, so their levels with +1 join two forms.", "HSE06": 0.1, "r²SCAN": 0.2}, {"member": "at a depth of 1.8 Å (O214, which was bonded to four Al)", "note": "At mid-gap HSE06 has the charge 0 when bare, and +1 with the passivant. ", "HSE06": -0.49, "HISS": -0.58, "r²SCAN": -0.45}, {"member": "at a depth of 2.8 Å (O132, which was bonded to three Al)", "note": "At mid-gap HSE06 has the charge 0 when bare, and +1 with the passivant. With the passivant: In HSE06 these atoms have left their sites in the clean stack, by up to 2.8 Å: in charge −1, H248. The energies and levels of such a charge include that rearrangement.", "HSE06": -0.23, "HISS": -0.33, "r²SCAN": -0.34}, {"member": "at a depth of 5.2 Å (O140, which was bonded to three Al)", "note": "At mid-gap HSE06 has the charge +2 when bare, and +1 with the passivant. In HSE06's charge +3 the passivant has left the vacancy's neighbours, and bonds only to O224. The vacancy has itself moved or spread, so that charge's energies and levels include a rearrangement, which the bare defect's may lack. With the passivant: In HSE06 these atoms have left their sites in the clean stack, by up to 2.1 Å: in charge +3, O224. The energies and levels of such a charge include that rearrangement. With the passivant: In charge +3 the atoms ended in different forms in HSE06 and r²SCAN, so part of their difference is one of structure. With the passivant: In HSE06's charge +3 the stack has rebonded well beyond the defect, and an atom over 5 Å away has moved by over 1 Å. Its energy and levels include that rearrangement.", "HSE06": -0.59, "HISS": -0.69}]}, {"quantity": "the level +1/0 with the passivant, in eV over the valence edge of In₀.₅Ga₀.₅As", "methods_and_checks": ["Plane-wave PAW DFT, with waves that fade out about a cutoff of 510 eV and end at 561, the one k-point (¼, ¼, ¼) and 0.01 eV of Gaussian smearing. The meta-GGA r²SCAN and the screened hybrid HSE06 each relaxed all the atoms, at a fixed lattice. The learned potential PET-MAD proposed the forms. Each defect is in its lowest held charge, and a group such as OH is whole unless a note says otherwise. A layer's band edges are calculated apart, in the same functional on a k-mesh, and lined up by the potential at its inner atoms. They are the bulk material's, and lack a thin layer's confinement, though a monolayer's are those of the lone sheet. A crystal's have r²SCAN's shift from spin–orbit coupling, which nothing else has, and a glass's lie in the tails of its bands. Against 10 measured activation energies of H₂'s reaction with dangling bonds and of the H's loss, with zero-point terms, HSE06 was 0.35 eV off on average (16% of their size). That missed our marks, but beat predicting no change between like cases. The others' mean misses were: HISS 0.36 eV (17%), r²SCAN 0.39 eV (18%). At the Si and Ge of a channel, its barriers counted from H₂ in the gas were on average 0.33 eV too low (21%), and its energies to free an H atom 0.48 eV too high (18%). Some of the measured barriers count from H₂ dissolved in the oxide, which could move that first error by 0.1 eV (6%) either way. Those are all in Si, SiGe, SiC or SiO₂, and no other material's, passivant's or step's energy was checked. r²SCAN's anharmonic X–H stretches were on average 2.6% from 12 measured ones, some of them on free surfaces. That failed our check, as it did no better between like cases than predicting no change. Against 10 measured levels of dangling bonds at Si and SiC under SiO₂, HSE06 was 0.58 eV off on average (28% of the gap). That failed our check, as it did no better between like cases than predicting no change. On Si its +1/0 levels were on average 0.31 eV too low (28%), and its 0/−1 levels 0.13 eV too high (12%). On SiC those of a C adatom over a second-layer C, which may not be the measured centre, were 2.01 eV too high (62%). Against 46 measured levels of main-group defects in bulk crystals, placed in the middle of such stacks' channels, HSE06 gave a value for 43, and was 0.13 eV off on average (7% of the gap). That missed our marks, but beat predicting no change between like cases. Against 24 measured levels of transition metals placed likewise, HSE06 was 0.18 eV off on average (13% of the gap). That passed our check. Against 9 measured levels in insulators, which are less surely assigned, HSE06 gave a value for 7, and was 0.54 eV off on average (8% of the insulator's calculated gap), mostly too low. That missed our marks, but beat predicting no change between like cases. Against 36 measured valence offsets at insulators, HSE06 was 0.73 eV off on average (36% of their size), mostly too low. That missed our marks, but beat predicting no change between like cases. HSE06's isotropic hyperfine couplings were a median of 22% from 9 measured ones. That missed our marks, but beat predicting no change between like cases. For Al₂O₃ on As-terminated In₀.₅Ga₀.₅As(001), the HSE06 barrier for holes from In₀.₅Ga₀.₅As into amorphous Al₂O₃, as a mean over its interfaces, is 1.17 eV (44%) over one laboratory's measurement. For Al₂O₃ on As-terminated In₀.₅Ga₀.₅As(001), the HSE06 barrier for electrons from the valence edge of In₀.₅Ga₀.₅As into amorphous Al₂O₃, as a mean over its interfaces, is 1.76 eV (52%) under the median of 2 laboratories' measurements. On Al₂O₃ on As-terminated In₀.₅Ga₀.₅As(001): Its faces' As was allowed to bond to the film's metal but not to O, which sets a large dipole. Seven As atoms there are threefold. In HSE06 the film's bands, and probably its defects' levels with them, lie 1.7 eV lower against the channel than on a cation-terminated (001) face, and the barrier for electrons is 1.1 eV in place of 2.8. Measured barriers are nearer the latter."], "members": [{"member": "at a depth of 1.0 Å (O246, which was bonded to three Al)", "note": "In HSE06 these two charges are never the lowest together. In HSE06's charge +1 the passivant has left the vacancy's neighbours, and bonds only to O191. The stack's own As103 lies within 1.2 Å of the vacant site, so that charge's energies and levels aren't those of an open vacancy. Bare: In HSE06 these atoms have left their sites in the clean stack, by up to 2.2 Å: in charge 0, As103. The energies and levels of such a charge include that rearrangement. With the passivant: In HSE06 these atoms have left their sites in the clean stack, by up to 2.1 Å: in charge +1, As103. The energies and levels of such a charge include that rearrangement. With the passivant: In HSE06's charge +1 the vacancy isn't open. As in the bare defect, As103 has moved to 1.1 Å from the vacant site and bonded to two of its Al. Charge 0 and −1 lack that, and have the H in the vacancy, so their levels with +1 join two forms."}, {"member": "at a depth of 1.8 Å (O214, which was bonded to four Al)", "note": "In HSE06 these two charges are never the lowest together. ", "HSE06": 0.66, "TASK": 0.63, "r²SCAN": 0.33}, {"member": "at a depth of 2.8 Å (O132, which was bonded to three Al)", "note": "In HSE06 these two charges are never the lowest together. With the passivant: In HSE06 these atoms have left their sites in the clean stack, by up to 2.8 Å: in charge −1, H248. The energies and levels of such a charge include that rearrangement.", "HSE06": 1.26, "HISS": 1.44, "TASK": 1.27, "r²SCAN": 0.97}]}, {"quantity": "the level +1/−1 with the passivant, in eV over the valence edge of In₀.₅Ga₀.₅As", "methods_and_checks": ["Plane-wave PAW DFT, with waves that fade out about a cutoff of 510 eV and end at 561, the one k-point (¼, ¼, ¼) and 0.01 eV of Gaussian smearing. The meta-GGA r²SCAN and the screened hybrid HSE06 each relaxed all the atoms, at a fixed lattice. The learned potential PET-MAD proposed the forms. Each defect is in its lowest held charge, and a group such as OH is whole unless a note says otherwise. A layer's band edges are calculated apart, in the same functional on a k-mesh, and lined up by the potential at its inner atoms. They are the bulk material's, and lack a thin layer's confinement, though a monolayer's are those of the lone sheet. A crystal's have r²SCAN's shift from spin–orbit coupling, which nothing else has, and a glass's lie in the tails of its bands. Against 10 measured activation energies of H₂'s reaction with dangling bonds and of the H's loss, with zero-point terms, HSE06 was 0.35 eV off on average (16% of their size). That missed our marks, but beat predicting no change between like cases. The others' mean misses were: HISS 0.36 eV (17%), r²SCAN 0.39 eV (18%). At the Si and Ge of a channel, its barriers counted from H₂ in the gas were on average 0.33 eV too low (21%), and its energies to free an H atom 0.48 eV too high (18%). Some of the measured barriers count from H₂ dissolved in the oxide, which could move that first error by 0.1 eV (6%) either way. Those are all in Si, SiGe, SiC or SiO₂, and no other material's, passivant's or step's energy was checked. r²SCAN's anharmonic X–H stretches were on average 2.6% from 12 measured ones, some of them on free surfaces. That failed our check, as it did no better between like cases than predicting no change. Against 10 measured levels of dangling bonds at Si and SiC under SiO₂, HSE06 was 0.58 eV off on average (28% of the gap). That failed our check, as it did no better between like cases than predicting no change. On Si its +1/0 levels were on average 0.31 eV too low (28%), and its 0/−1 levels 0.13 eV too high (12%). On SiC those of a C adatom over a second-layer C, which may not be the measured centre, were 2.01 eV too high (62%). Against 46 measured levels of main-group defects in bulk crystals, placed in the middle of such stacks' channels, HSE06 gave a value for 43, and was 0.13 eV off on average (7% of the gap). That missed our marks, but beat predicting no change between like cases. Against 24 measured levels of transition metals placed likewise, HSE06 was 0.18 eV off on average (13% of the gap). That passed our check. Against 9 measured levels in insulators, which are less surely assigned, HSE06 gave a value for 7, and was 0.54 eV off on average (8% of the insulator's calculated gap), mostly too low. That missed our marks, but beat predicting no change between like cases. Against 36 measured valence offsets at insulators, HSE06 was 0.73 eV off on average (36% of their size), mostly too low. That missed our marks, but beat predicting no change between like cases. HSE06's isotropic hyperfine couplings were a median of 22% from 9 measured ones. That missed our marks, but beat predicting no change between like cases. For Al₂O₃ on As-terminated In₀.₅Ga₀.₅As(001), the HSE06 barrier for holes from In₀.₅Ga₀.₅As into amorphous Al₂O₃, as a mean over its interfaces, is 1.17 eV (44%) over one laboratory's measurement. For Al₂O₃ on As-terminated In₀.₅Ga₀.₅As(001), the HSE06 barrier for electrons from the valence edge of In₀.₅Ga₀.₅As into amorphous Al₂O₃, as a mean over its interfaces, is 1.76 eV (52%) under the median of 2 laboratories' measurements. On Al₂O₃ on As-terminated In₀.₅Ga₀.₅As(001): Its faces' As was allowed to bond to the film's metal but not to O, which sets a large dipole. Seven As atoms there are threefold. In HSE06 the film's bands, and probably its defects' levels with them, lie 1.7 eV lower against the channel than on a cation-terminated (001) face, and the barrier for electrons is 1.1 eV in place of 2.8. Measured barriers are nearer the latter."], "members": [{"member": "at a depth of 1.0 Å (O246, which was bonded to three Al)", "note": "In HSE06's charge +1 the passivant has left the vacancy's neighbours, and bonds only to O191. The stack's own As103 lies within 1.2 Å of the vacant site, so that charge's energies and levels aren't those of an open vacancy. Bare: In HSE06 these atoms have left their sites in the clean stack, by up to 2.2 Å: in charge 0, As103. The energies and levels of such a charge include that rearrangement. With the passivant: In HSE06 these atoms have left their sites in the clean stack, by up to 2.1 Å: in charge +1, As103. The energies and levels of such a charge include that rearrangement. With the passivant: In HSE06's charge +1 the vacancy isn't open. As in the bare defect, As103 has moved to 1.1 Å from the vacant site and bonded to two of its Al. Charge 0 and −1 lack that, and have the H in the vacancy, so their levels with +1 join two forms."}, {"member": "at a depth of 1.8 Å (O214, which was bonded to four Al)", "HSE06": 0.53, "HISS": 0.69, "TASK": 0.5, "r²SCAN": 0.3}, {"member": "at a depth of 2.8 Å (O132, which was bonded to three Al)", "note": "With the passivant: In HSE06 these atoms have left their sites in the clean stack, by up to 2.8 Å: in charge −1, H248. The energies and levels of such a charge include that rearrangement.", "HSE06": 0.67, "HISS": 0.89, "TASK": 0.65, "r²SCAN": 0.49}]}, {"quantity": "the level 0/−1 with the passivant, in eV over the valence edge of In₀.₅Ga₀.₅As", "methods_and_checks": ["Plane-wave PAW DFT, with waves that fade out about a cutoff of 510 eV and end at 561, the one k-point (¼, ¼, ¼) and 0.01 eV of Gaussian smearing. The meta-GGA r²SCAN and the screened hybrid HSE06 each relaxed all the atoms, at a fixed lattice. The learned potential PET-MAD proposed the forms. Each defect is in its lowest held charge, and a group such as OH is whole unless a note says otherwise. A layer's band edges are calculated apart, in the same functional on a k-mesh, and lined up by the potential at its inner atoms. They are the bulk material's, and lack a thin layer's confinement, though a monolayer's are those of the lone sheet. A crystal's have r²SCAN's shift from spin–orbit coupling, which nothing else has, and a glass's lie in the tails of its bands. Against 10 measured activation energies of H₂'s reaction with dangling bonds and of the H's loss, with zero-point terms, HSE06 was 0.35 eV off on average (16% of their size). That missed our marks, but beat predicting no change between like cases. The others' mean misses were: HISS 0.36 eV (17%), r²SCAN 0.39 eV (18%). At the Si and Ge of a channel, its barriers counted from H₂ in the gas were on average 0.33 eV too low (21%), and its energies to free an H atom 0.48 eV too high (18%). Some of the measured barriers count from H₂ dissolved in the oxide, which could move that first error by 0.1 eV (6%) either way. Those are all in Si, SiGe, SiC or SiO₂, and no other material's, passivant's or step's energy was checked. r²SCAN's anharmonic X–H stretches were on average 2.6% from 12 measured ones, some of them on free surfaces. That failed our check, as it did no better between like cases than predicting no change. Against 10 measured levels of dangling bonds at Si and SiC under SiO₂, HSE06 was 0.58 eV off on average (28% of the gap). That failed our check, as it did no better between like cases than predicting no change. On Si its +1/0 levels were on average 0.31 eV too low (28%), and its 0/−1 levels 0.13 eV too high (12%). On SiC those of a C adatom over a second-layer C, which may not be the measured centre, were 2.01 eV too high (62%). Against 46 measured levels of main-group defects in bulk crystals, placed in the middle of such stacks' channels, HSE06 gave a value for 43, and was 0.13 eV off on average (7% of the gap). That missed our marks, but beat predicting no change between like cases. Against 24 measured levels of transition metals placed likewise, HSE06 was 0.18 eV off on average (13% of the gap). That passed our check. Against 9 measured levels in insulators, which are less surely assigned, HSE06 gave a value for 7, and was 0.54 eV off on average (8% of the insulator's calculated gap), mostly too low. That missed our marks, but beat predicting no change between like cases. Against 36 measured valence offsets at insulators, HSE06 was 0.73 eV off on average (36% of their size), mostly too low. That missed our marks, but beat predicting no change between like cases. HSE06's isotropic hyperfine couplings were a median of 22% from 9 measured ones. That missed our marks, but beat predicting no change between like cases. For Al₂O₃ on As-terminated In₀.₅Ga₀.₅As(001), the HSE06 barrier for holes from In₀.₅Ga₀.₅As into amorphous Al₂O₃, as a mean over its interfaces, is 1.17 eV (44%) over one laboratory's measurement. For Al₂O₃ on As-terminated In₀.₅Ga₀.₅As(001), the HSE06 barrier for electrons from the valence edge of In₀.₅Ga₀.₅As into amorphous Al₂O₃, as a mean over its interfaces, is 1.76 eV (52%) under the median of 2 laboratories' measurements. On Al₂O₃ on As-terminated In₀.₅Ga₀.₅As(001): Its faces' As was allowed to bond to the film's metal but not to O, which sets a large dipole. Seven As atoms there are threefold. In HSE06 the film's bands, and probably its defects' levels with them, lie 1.7 eV lower against the channel than on a cation-terminated (001) face, and the barrier for electrons is 1.1 eV in place of 2.8. Measured barriers are nearer the latter."], "members": [{"member": "at a depth of 1.0 Å (O246, which was bonded to three Al)", "note": "In HSE06 these two charges are never the lowest together. In HSE06's charge +1 the passivant has left the vacancy's neighbours, and bonds only to O191. The stack's own As103 lies within 1.2 Å of the vacant site, so that charge's energies and levels aren't those of an open vacancy. Bare: In HSE06 these atoms have left their sites in the clean stack, by up to 2.2 Å: in charge 0, As103. The energies and levels of such a charge include that rearrangement. With the passivant: In HSE06 these atoms have left their sites in the clean stack, by up to 2.1 Å: in charge +1, As103. The energies and levels of such a charge include that rearrangement. With the passivant: In HSE06's charge +1 the vacancy isn't open. As in the bare defect, As103 has moved to 1.1 Å from the vacant site and bonded to two of its Al. Charge 0 and −1 lack that, and have the H in the vacancy, so their levels with +1 join two forms.", "HSE06": 0.03, "HISS": 0.19, "TASK": 0.3, "r²SCAN": -0.05}, {"member": "at a depth of 1.8 Å (O214, which was bonded to four Al)", "note": "In HSE06 these two charges are never the lowest together. ", "HSE06": 0.4, "HISS": 0.54, "TASK": 0.38, "r²SCAN": 0.28}, {"member": "at a depth of 2.8 Å (O132, which was bonded to three Al)", "note": "In HSE06 these two charges are never the lowest together. With the passivant: In HSE06 these atoms have left their sites in the clean stack, by up to 2.8 Å: in charge −1, H248. The energies and levels of such a charge include that rearrangement.", "HSE06": 0.09, "HISS": 0.33, "TASK": 0.04, "r²SCAN": 0.0}], "agreement": {"margin": 0.05, "HISS against HSE06": {"on_each_member's_sign": {"agree": 2, "disagree": 0, "too_close_to_tell": 1}, "on_each_pair's_order": {"agree": 3, "disagree": 0}, "mean_difference": 0.18, "mean_absolute_difference_as_percent_of_the_mean_size": 103.8, "mean_absolute_difference_in_changes_between_members_as_percent_of_their_mean_size": 27.0}, "TASK against HSE06": {"on_each_member's_sign": {"agree": 1, "disagree": 0, "too_close_to_tell": 2}, "on_each_pair's_order": {"agree": 2, "disagree": 1}, "mean_difference": 0.0667, "mean_absolute_difference_as_percent_of_the_mean_size": 65.4, "mean_absolute_difference_in_changes_between_members_as_percent_of_their_mean_size": 86.5}, "r²SCAN against HSE06": {"on_each_member's_sign": {"agree": 1, "disagree": 0, "too_close_to_tell": 2}, "on_each_pair's_order": {"agree": 2, "disagree": 0, "too_close_to_tell": 1}, "mean_difference": -0.0967, "mean_absolute_difference_as_percent_of_the_mean_size": 55.8, "mean_absolute_difference_in_changes_between_members_as_percent_of_their_mean_size": 10.8}}}]}